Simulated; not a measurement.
{"formula": "ZrSi2", "space_group": "Cmcm", "property": "optical response and colour of a metal", "method": {"name": "r²SCAN", "program": "dft", "known_error": "In our tests on 21 metals, its reflectance near 633 nm missed the measured one by 4 percentage points in the median, but by 19 to 28 in copper, TiN and AuAl₂, and in an earlier test by 38 in VN."}, "notes": ["The spectrum is that of independent particles, without local fields or spin–orbit coupling. The free electrons' damping isn't calculated, but taken as 0.1 eV. The transitions between bands are smeared by 0.1 eV, and their lifetimes, which would smooth peaks and dips, are left out.", "A reflectance is a flat surface's at normal incidence, and the colour is that of its mirror reflection in daylight. They and ε are means over polarisations. The film is free-standing and has that mean ε, and the sunlight is AM1.5G. The sphere is far smaller than the wavelength, and a value for a range is a mean over photon energy.", "The lowest plasmon is taken as the first energy at which ε₁ rises through zero with an ε₂ under 2, or under 5 if that zero is sharp. The strongest peak of energy loss can lie far higher. Over 8 eV ε₁ often grazes zero, so the plasmon can be many eV wide, and another zero could have counted. Its energy hasn't been tested against measurement."], "structure": {"cell": {"a": 3.684, "b": 14.891, "c": 3.666}, "sites": [["Zr", "4c", 0, 0.106, 0.25], ["Si", "4c", 0, 0.4484, 0.25], ["Si", "4c", 0, 0.7498, 0.25]], "relaxed_in": "r²SCAN", "starting_structure": "a measured one from the Crystallography Open Database"}, "values": {"unscreened_plasma_energy_of_free_electrons_eV": 3.73, "least_unscreened_plasma_energy_over_polarisations_eV": 2.64, "polarisation_of_plasmon_and_onset": "along c", "lowest_plasmon_eV": 18.33, "interband_onset_eV": null, "reflectance_percent": {"450 nm": 52, "550 nm": 53, "633 nm": 53, "650 nm": 53}, "permittivity_at_633_nm": {"ε1": 11, "ε2": 25}, "interband_ε2": {"0.5 eV": 27, "0.75 eV": 29, "1 eV": 27, "1.25 eV": 24, "1.5 eV": 22, "2 eV": 24, "3 eV": 20, "5 eV": 14}, "colour_CIELAB": {"L*": 78, "a*": -1, "b*": 1, "C*": 2}, "sunlight_absorbed_by_an_opaque_piece_percent": 46, "daylight_through_a_10_nm_film_percent": 18, "width_of_hyperbolic_range_eV": 0.0, "absorption_of_a_small_sphere_in_water_um2_per_um3": {"400 to 700 nm": 9.8, "700 to 1350 nm": 4.1}, "mean_interband_ε2_from_800_to_2500_nm": 26}, "ground_state": {"method": "r²SCAN", "program": "dft", "energy_above_hull_meV_per_atom": 0, "magnetic_order": "none"}, "notes_on_the_results": {"notes": ["The free electrons' plasma energy is 3.73 eV (4.0 along a, 2.6 along b and 4.3 along c). The plasmon is given for light polarised along c, where the crystal conducts best. That polarisation's ε₁ first rises through zero at 0.79 eV, but with an ε₂ of 22 that is too damped to count as a plasmon. The lowest zero that is sharp, or has little loss, is the plasmon at 18.33 eV.", "Up to 8 eV, the mean ε₂ of the transitions between bands has a local peak of 29 at 0.8 eV. For light polarised along c, the ε₂ of the transitions between bands is already over 1 at 0.3 eV, the lowest energy that is looked at, so no onset is given. A clear window, in which it stays under 1 just above the plasmon, is looked for only where the plasmon lies under 5 eV.", "At 633 nm, depending on the polarisation, it reflects 55% along a, 51% along b and 53% along c, a contrast of 4 points.", "The absorption of a small sphere of it in water has no strong, clear peak between 0.5 and 5 eV, but rises to 37 μm² per μm³ by 5 eV. The sphere's plasmon needs ε₁ near −3.5 and a small ε₂.", "From 3.13 eV to 4.25 eV, ε₁ is negative for one polarisation and positive for another, and that is the widest of several such stretches. But to count as hyperbolic it has to be larger in size than ε₂ in both, and no such range is 0.05 eV wide. Within that stretch it comes nearest at 4.05 eV, where ε is −0.02 + 17i along a, −2.6 + 15i along b and 3.6 + 21i along c."]}, "run_times": {"this_property": ["r²SCAN single point with independent-particle optics (6 atoms, 576 k-points, 41 empty bands): 4.0 min on 4 vCPUs (AMD EPYC)."]}}